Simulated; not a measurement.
{"material": "amorphous SiO₂/largely crystalline HfO₂ with an oxide layer of 50% Eu and 50% Zr", "family": "dipole layers between amorphous silica and largely crystalline hafnia", "design": {"dopant": "Zr", "codopant": "Eu", "share": 50}, "added_cations_1e14_per_cm2": {"Eu": 3.63, "Zr": 3.63}, "method": "Learned potentials made this structure. NEP89 quenched the two films, and PET-MAD relaxed them, and then, with every mass set to 25 u, melted the middle of the stack at 5000 K, held it at 3200 K for 4.5 ps, cooled it to 1400 K in 9 ps and then to 100 K, and relaxed it. r²SCAN in VASP at 420 eV (PAW, Γ point, dipole correction) then relaxed it for up to 12 steps, towards 0.12 eV/Å. Atoms tagged 0 stayed where the potentials put them, and those tagged 2 moved as one body. A threshold shift is the vacuum step of a blank, which is the same stack with a layer of HfO₂, less this stack's. The learned potential is poor for open 4f shells, so it melted Y in place of Eu, and only the DFT relaxation tells the two apart. There Eu is trivalent, with its 4f electrons held in the core, so their levels are left out of the gap. Our DFT code has no PAW file of Eu, Gd or Yb with 4f in the core, so VASP calculated these cells. The undoped ones are our DFT code's.", "check_against_measurements": "This method missed its check: for six elements, differences between mean shifts were 0.32 V off, where 0.25 was allowed and predicting no change gives 0.44. That supports a large change's direction, and not its size. The other quantities are unchecked. No measured shift was compared for Eu. No measured shift was compared for Zr.", "limits": "There is no silicon channel, gate metal or fixed charge, and the layer was put at the interface by hand. The potentials have no explicit long-range electrostatics. PET-MAD's energies favour large dipoles more than r²SCAN's do, so it probably exaggerates differences between layers. The slab's free faces can set its gap. The melt's height is fixed by an assumed volume for each oxide, which the added thickness mostly repeats.", "note": "This is one small glass. Its step scatters from glass to glass by 0.6 to 1.2 V, depending on the layer, so only the mean of many is a prediction. A state's shares are of its weight inside VASP's PAW spheres, and another division would give other shares.", "zero_of_the_shifts": "The blank only adds HfO₂ to HfO₂, which should shift nothing, yet its vacuum step lies 0.26 ± 0.05 V from that of the stack with no layer, for an unknown cause. So the zero of these shifts is unsure by about that much, and those from the blank were mostly more negative than the measured ones.", "threshold_shift_of_all_cells_V": {"mean": -0.274, "standard_error": 0.07, "cells": 127, "mean_from_the_stack_with_no_layer": -0.013}, "r2SCAN": {"vacuum_step_hafnia_less_silica_eV": -1.476, "slab_gap_eV": 4.347, "highest_filled_state_shares": {"O": 0.93, "Si": 0.0, "Hf": 0.03, "Eu": 0.03, "Zr": 0.01}, "lowest_empty_state_shares": {"O": 0.17, "Si": 0.0, "Hf": 0.59, "Eu": 0.07, "Zr": 0.17}, "threshold_shift_V": 0.373, "largest_force_left_eV_per_angstrom": 0.223, "dopants": {"Eu": {"effective_coordination_number": 4.9, "oxygen_bond_angstrom": 2.3, "share_of_its_oxygens_on_Si": 0.3, "share_of_its_oxygens_on_Hf": 0.6}, "Zr": {"effective_coordination_number": 5.78, "oxygen_bond_angstrom": 2.093, "share_of_its_oxygens_on_Si": 0.38, "share_of_its_oxygens_on_Hf": 0.52}}, "Si_O_Si_bridges": 43, "oxygens_on_one_Si": 10, "O_O_bonds": 0}, "structure_from_the_learned_potentials": {"cell_angstrom": [10.5, 10.5, 29.0], "elements": "O Si O Si O O Si Si O Si O Si O O O O Si O O O O Si Si O O O Si O O O O O Si O O O O Si O O O O Si O O Si Si Si O O O Si O O Si O O O O O O Si Si O O O O O Si Si Si Si O O O O O Hf O Hf O Hf O O O O Hf O O O Hf O O O Hf Hf O O O O O Hf O O O Hf O O O O O Hf Hf Hf Hf Hf Hf O O Hf O O O O Hf Hf O Hf O O Hf O Hf O O O O Hf Hf Hf O O O O O O O O O Eu Eu Eu O O O O O O O Zr Zr O Zr Eu Zr O", "tags": "1100011110000011101010000110011010101000100101000000110010011111111111001212111211112212122112111112212212221221121221222122121222221111221212111111111111111111111111", "positions_angstrom": [[5.996, 1.306, 11.526], [6.511, 3.735, 10.908], [5.775, 4.204, 5.563], [0.482, 7.724, 6.206], [7.397, 4.171, 7.573], [0.712, 5.077, 12.456], [5.751, 10.475, 10.723], [4.311, 2.86, 12.649], [7.299, 3.456, 12.287], [7.151, 4.893, 6.126], [1.87, 5.605, 8.442], [2.647, 4.184, 8.452], [4.549, 8.046, 6.464], [10.038, 4.964, 7.438], [6.896, 2.754, 9.653], [6.826, 5.218, 10.348], [6.206, 6.612, 9.904], [0.224, 9.252, 5.662], [7.42, 7.711, 9.822], [6.677, 8.81, 7.577], [3.998, 3.944, 13.836], [1.114, 0.074, 6.115], [10.056, 5.0, 5.807], [2.691, 8.866, 8.367], [0.391, 0.531, 7.483], [9.87, 5.682, 14.627], [0.828, 5.075, 14.113], [0.072, 7.45, 7.782], [1.223, 1.496, 5.333], [10.277, 5.916, 10.001], [3.232, 1.897, 11.953], [8.544, 4.627, 5.302], [3.083, 9.758, 9.684], [0.797, 4.043, 5.326], [0.858, 2.076, 11.539], [3.434, 2.932, 5.618], [7.095, 10.264, 9.882], [5.918, 7.465, 7.095], [4.088, 4.281, 7.717], [10.306, 6.548, 5.324], [4.005, 7.852, 13.391], [8.363, 1.619, 7.668], [0.286, 5.98, 8.462], [9.474, 3.664, 10.981], [2.669, 10.062, 6.168], [8.793, 6.6, 13.791], [9.507, 0.617, 8.29], [7.537, 9.067, 8.923], [5.611, 6.534, 8.388], [2.092, 7.518, 6.154], [8.942, 9.605, 8.395], [4.738, 3.371, 6.52], [4.956, 3.721, 11.418], [9.719, 1.253, 9.767], [7.131, 2.637, 8.057], [1.788, 3.089, 7.58], [8.843, 6.061, 12.248], [5.706, 2.26, 7.291], [6.842, 6.506, 6.158], [2.721, 8.861, 16.497], [4.598, 10.338, 9.589], [9.804, 2.072, 11.151], [4.352, 8.183, 11.851], [5.021, 6.983, 10.968], [5.191, 4.536, 16.196], [3.834, 0.035, 18.23], [3.059, 8.796, 11.016], [2.201, 0.615, 9.855], [2.226, 2.016, 10.704], [9.945, 5.166, 11.419], [1.808, 2.898, 5.942], [3.081, 8.616, 6.802], [6.935, 2.637, 14.986], [2.148, 9.087, 23.694], [0.576, 5.502, 18.08], [5.648, 9.085, 23.69], [2.282, 8.027, 19.558], [0.352, 6.872, 19.546], [0.752, 2.928, 17.666], [3.899, 2.688, 23.256], [9.25, 0.26, 19.993], [3.936, 1.606, 19.547], [4.982, 1.73, 13.69], [7.411, 2.862, 17.705], [3.901, 4.157, 21.865], [7.4, 4.156, 21.874], [5.619, 4.363, 18.222], [2.157, 6.644, 23.638], [0.308, 8.262, 18.033], [0.398, 4.16, 21.877], [7.398, 2.683, 23.26], [3.072, 1.602, 15.715], [9.042, 8.047, 19.785], [9.148, 6.643, 23.645], [3.907, 6.87, 19.649], [0.448, 1.638, 19.538], [0.433, 0.353, 17.904], [5.454, 8.088, 19.199], [2.143, 5.529, 20.087], [2.152, 3.836, 23.686], [7.402, 1.431, 21.674], [5.675, 9.748, 17.943], [3.906, 6.686, 21.68], [0.391, 1.434, 21.679], [5.7, 2.868, 19.687], [5.651, 5.275, 22.162], [0.396, 9.406, 21.88], [7.401, 6.684, 21.683], [7.533, 8.25, 17.694], [3.897, 9.405, 21.873], [9.146, 3.835, 23.694], [2.207, 4.264, 18.452], [7.717, 1.285, 16.24], [3.9, 7.937, 23.267], [1.991, 9.492, 18.184], [0.398, 7.939, 23.273], [9.148, 5.276, 22.17], [2.077, 0.295, 20.012], [5.65, 1.392, 23.626], [7.398, 7.936, 23.27], [3.897, 1.431, 21.674], [9.14, 5.575, 19.954], [7.4, 9.403, 21.876], [5.65, 6.641, 23.639], [9.21, 9.468, 18.314], [0.397, 2.688, 23.264], [5.697, 0.335, 19.961], [5.649, 0.019, 22.157], [0.4, 6.686, 21.688], [9.146, 9.087, 23.698], [2.147, 0.023, 22.163], [5.646, 3.834, 23.687], [7.364, 6.926, 19.456], [1.268, 0.166, 14.64], [3.891, 3.001, 17.934], [3.827, 5.596, 18.116], [2.146, 1.396, 23.631], [9.147, 0.023, 22.164], [7.417, 1.746, 19.59], [2.151, 5.276, 22.164], [5.653, 5.596, 20.012], [9.144, 1.393, 23.637], [0.988, 3.558, 14.675], [5.643, 0.936, 16.525], [2.167, 2.822, 19.849], [5.519, 8.849, 16.044], [2.58, 3.39, 9.888], [9.227, 2.776, 19.622], [7.5, 0.302, 18.132], [3.413, 9.985, 14.932], [9.754, 10.281, 14.09], [4.128, 5.958, 14.695], [9.046, 1.248, 12.361], [2.063, 5.926, 14.675], [7.307, 5.537, 18.018], [7.337, 6.668, 14.568], [7.414, 10.479, 14.438], [8.915, 9.761, 16.241], [9.539, 1.667, 15.434], [7.416, 8.507, 15.514], [7.102, 1.688, 13.165], [9.148, 8.196, 13.933], [1.042, 1.944, 15.764], [9.191, 4.31, 18.082], [4.837, 2.623, 15.609], [5.486, 9.356, 11.878]]}, "structure_after_r2SCAN": {"cell_angstrom": [10.5, 10.5, 29.0], "elements": "O Si O Si O O Si Si O Si O Si O O O O Si O O O O Si Si O O O Si O O O O O Si O O O O Si O O O O Si O O Si Si Si O O O Si O O Si O O O O O O Si Si O O O O O Si Si Si Si O O O O O Hf O Hf O Hf O O O O Hf O O O Hf O O O Hf Hf O O O O O Hf O O O Hf O O O O O Hf Hf Hf Hf Hf Hf O O Hf O O O O Hf Hf O Hf O O Hf O Hf O O O O Hf Hf Hf O O O O O O O O O Eu Eu Eu O O O O O O O Zr Zr O Zr Eu Zr O", "tags": "1100011110000011101010000110011010101000100101000000110010011111111111001212111211112212122112111112212212221221121221222122121222221111221212111111111111111111111111", "positions_angstrom": [[5.935, 1.353, 11.437], [6.554, 3.768, 10.879], [5.775, 4.204, 5.563], [0.482, 7.724, 6.206], [7.397, 4.171, 7.573], [0.888, 5.156, 12.4], [5.756, 10.498, 10.674], [4.392, 2.975, 12.705], [7.417, 3.442, 12.189], [7.151, 4.893, 6.126], [1.87, 5.605, 8.442], [2.647, 4.184, 8.452], [4.549, 8.046, 6.464], [10.038, 4.964, 7.438], [6.907, 2.766, 9.637], [6.884, 5.24, 10.319], [6.238, 6.617, 9.887], [0.224, 9.252, 5.662], [7.445, 7.717, 9.817], [6.677, 8.81, 7.577], [4.207, 4.048, 13.921], [1.114, 0.074, 6.115], [10.056, 5.0, 5.807], [2.691, 8.866, 8.367], [0.391, 0.531, 7.483], [10.091, 5.655, 14.628], [1.075, 5.12, 14.054], [0.072, 7.45, 7.782], [1.223, 1.496, 5.333], [10.309, 5.969, 9.999], [3.276, 2.029, 12.033], [8.544, 4.627, 5.302], [3.111, 9.75, 9.672], [0.797, 4.043, 5.326], [0.916, 2.006, 11.565], [3.434, 2.932, 5.618], [7.131, 10.269, 9.895], [5.918, 7.465, 7.095], [4.088, 4.281, 7.717], [10.306, 6.548, 5.324], [4.129, 7.901, 13.382], [8.363, 1.619, 7.668], [0.286, 5.98, 8.462], [9.636, 3.696, 10.938], [2.669, 10.062, 6.168], [9.032, 6.612, 13.784], [9.507, 0.617, 8.29], [7.537, 9.067, 8.923], [5.611, 6.534, 8.388], [2.092, 7.518, 6.154], [8.942, 9.605, 8.395], [4.738, 3.371, 6.52], [5.019, 3.795, 11.439], [9.806, 1.296, 9.712], [7.131, 2.637, 8.057], [1.788, 3.089, 7.58], [8.961, 6.013, 12.272], [5.706, 2.26, 7.291], [6.842, 6.506, 6.158], [3.277, 8.923, 16.309], [4.649, 10.254, 9.518], [9.89, 2.104, 11.086], [4.393, 8.196, 11.827], [5.068, 7.017, 10.946], [5.749, 4.663, 15.992], [4.367, 0.187, 18.088], [3.082, 8.8, 11.016], [2.317, 0.649, 9.898], [2.302, 2.048, 10.754], [10.077, 5.191, 11.411], [1.808, 2.898, 5.942], [3.081, 8.616, 6.802], [7.204, 2.709, 14.753], [2.716, 9.378, 23.381], [1.182, 5.792, 17.801], [6.216, 9.376, 23.377], [2.843, 8.27, 19.268], [0.908, 7.14, 19.256], [1.279, 3.184, 17.464], [4.467, 2.978, 22.943], [9.835, 0.532, 19.702], [4.468, 1.849, 19.269], [5.111, 1.774, 13.663], [7.891, 3.131, 17.416], [4.469, 4.448, 21.552], [7.968, 4.446, 21.561], [6.226, 4.59, 17.94], [2.725, 6.935, 23.325], [0.85, 8.539, 17.79], [0.966, 4.451, 21.564], [7.966, 2.974, 22.947], [3.429, 1.642, 15.735], [9.602, 8.305, 19.517], [9.716, 6.934, 23.332], [4.455, 7.102, 19.327], [0.993, 1.917, 19.246], [0.98, 0.625, 17.577], [6.009, 8.324, 19.028], [2.74, 5.777, 19.793], [2.72, 4.126, 23.373], [7.97, 1.721, 21.361], [6.222, 9.992, 17.786], [4.475, 6.976, 21.367], [0.959, 1.725, 21.366], [6.233, 3.109, 19.401], [6.219, 5.565, 21.849], [0.964, 9.696, 21.567], [7.969, 6.974, 21.37], [8.037, 8.522, 17.538], [4.465, 9.696, 21.56], [9.714, 4.125, 23.381], [2.745, 4.514, 18.186], [8.152, 1.507, 16.001], [4.468, 8.227, 22.954], [2.541, 9.723, 17.908], [0.966, 8.229, 22.96], [9.716, 5.566, 21.857], [2.584, 0.565, 19.721], [6.218, 1.682, 23.313], [7.966, 8.226, 22.957], [4.465, 1.721, 21.361], [9.706, 5.844, 19.641], [7.968, 9.693, 21.562], [6.218, 6.932, 23.326], [9.746, 9.716, 18.05], [0.965, 2.978, 22.951], [6.275, 0.607, 19.693], [6.217, 0.31, 21.844], [0.968, 6.977, 21.375], [9.714, 9.377, 23.385], [2.715, 0.313, 21.85], [6.214, 4.124, 23.374], [7.919, 7.181, 19.198], [1.674, 0.258, 14.456], [4.411, 3.24, 17.67], [4.33, 5.883, 17.716], [2.715, 1.686, 23.318], [9.715, 0.314, 21.85], [7.97, 2.029, 19.299], [2.719, 5.567, 21.851], [6.174, 5.828, 19.708], [9.712, 1.683, 23.324], [1.345, 3.612, 14.555], [6.104, 1.154, 16.477], [2.728, 3.08, 19.584], [5.976, 9.056, 15.944], [2.598, 3.406, 9.897], [9.758, 3.039, 19.284], [8.083, 0.567, 17.883], [3.842, 10.126, 14.648], [10.15, 10.347, 13.817], [4.33, 6.204, 14.938], [9.092, 1.247, 12.215], [2.24, 6.043, 14.642], [7.835, 5.823, 17.738], [7.618, 6.778, 14.585], [7.74, 10.582, 14.328], [9.428, 9.888, 15.996], [9.925, 1.802, 15.186], [7.842, 8.654, 15.394], [7.194, 1.652, 13.006], [9.484, 8.192, 13.816], [1.43, 1.977, 15.656], [9.764, 4.59, 17.662], [5.174, 2.762, 15.557], [5.478, 9.424, 11.874]]}, "run_times": ["melt and quench of 2 cells with the learned potential PET-MAD, 64 runs (166 atoms): 3,130 to 5,239 s each on 4 vCPUs (AMD EPYC, Intel Xeon).", "r²SCAN relaxation in VASP, 128 runs (166 atoms): 823 to 12,157 s each on 16 vCPUs (AMD EPYC, Intel Xeon).", "HSE06 single point in VASP, 4 runs (166 atoms): 1,653 to 2,322 s each on 16 vCPUs (AMD EPYC, Intel Xeon)."]}